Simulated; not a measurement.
{"formula": "ZnCr2S4", "space_group": "Fd-3m", "property": "the elastic constants, and the bulk, shear and Young's moduli", "method": {"name": "small strains, starting from the crystal as relaxed in LAK", "program": "VASP 6.6.1", "run_in": "LAK", "as_run": ["VASP strained the relaxed crystal, in LAK."], "in_general": "The cell is strained slightly along each independent direction, its atoms are relaxed, and the elastic constants are read from the stresses, in the ground state's own method and magnetic order. The moduli are Hill's means for a dense polycrystal at 0 K. They say how a perfect crystal gives at first, and nothing of when it yields or breaks. Our DFT code, VASP or ABINIT gives the forces and stresses, and our own scripts fit the constants to them. Outside our DFT code they also relax the atoms, and they correct VASP's stress for its cutoff."}, "notes": ["VASP strained the relaxed crystal, in LAK."], "caution": "Some of these results are doubtful; see the notes after them.", "structure": {"origin_choice": 2, "cell": {"a": 10.134}, "sites": [["Zn", "8a", 0.125, 0.125, 0.125], ["Cr", "16d", 0.5, 0.5, 0.5], ["S", "32e", 0.2597, 0.2597, 0.2597]], "relaxed_in": "LAK", "starting_structure": "a measured one from the Crystallography Open Database"}, "values": {"bulk_modulus_in_GPa": null, "shear_modulus_in_GPa": null, "Young's_modulus_in_GPa": null}, "notes_on_the_results": {"notes": ["Stiffness: no reliable result. A strained cell lies 0.3 meV per atom higher than it would if its stress were linear in the strain, so the stresses give no reliable elastic constants. That can happen where a strain lets an open shell's orbitals or spins settle into another state, or where the crystal is near an instability.", "A linear fit to the stresses all the same gives, in GPa, C₁₁ = 142, C₁₂ = 69.8, C₄₄ = 57.2 (atoms relaxed under strains of about 1%). Hill's mean of those gives a bulk modulus of 94.0 GPa and a shear modulus of 47.7 GPa. These numbers may be far off, and don't count as results."]}, "run_times": {"this_calculation": ["The learned potential PET-OMat, finite-difference Hessian to precondition DFT's relaxation, 3 runs (14 atoms): 9 to 10 s each on 4 vCPUs (AMD EPYC), summing to 29 s.", "VASP, LAK relaxation in a fixed cell for the elastic constants, 3 runs (14 atoms, 4×4×4 k-mesh, spin-polarised): from 3.0 min (1 step) to 17 min (5 steps) on 16 vCPUs, summing to 36 min.", "Together these used 9.8 vCPU-hours."]}}